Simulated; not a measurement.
{"series": "WCl6* + Si* → WCl5* + SiCl*, on the clean faces of conductors", "what_changes": "the face", "about": "These values are gathered from the members' own records, and the series may have further members that aren't given here. A pair of members is compared in the methods that have both. The methods disagree on it if two put it in opposite orders, each by more than any stated margin, and it's otherwise too close to tell if one is within that margin. Signs are counted likewise. A percentage is null where the mean size is within the margin. Agreement between methods doesn't show that they're right.", "quantities": [{"quantity": "the reaction's energy, in eV", "methods_and_checks": ["Plane-wave PAW DFT. rev-vdW-DF2 made the structures and vibrations, from starts that learned potentials proposed, and r²SCAN+rVV10, optB88-vdW and RPBE are single points on those structures. optB88-vdW is close kin to rev-vdW-DF2, so their agreement shows little, and RPBE has no dispersion, so it binds large fragments too weakly. A star marks what is adsorbed. Each fragment is alone in its cell on a clean face, where a film that grows is crowded and rough. Energies are electronic, with no zero-point energy unless they say so. Against 9 binding energies of H, O and small molecules on Ru, Rh and Ir, derived from measurements, the mean absolute error was 0.33 eV (29% of the mean size) in rev-vdW-DF2, 0.49 (43%) in r²SCAN+rVV10, 0.33 (29%) in optB88-vdW and 0.29 (25%) in RPBE. In rev-vdW-DF2, all of them were too strong. RPBE's error is mostly that of NH₃ and two alkanes, which it binds too weakly or not at all. In rev-vdW-DF2, 7 differences between them of over 0.2 eV (0.61 on average) were 25% off, and 100% had the right sign. So rev-vdW-DF2 missed our pass mark (0.2 eV and 25%, with differences under 50% off and 85% right in sign). Trends between faces are barely tested. No measured case had a halogen, a precursor or a large ligand, or was on Mo or a compound. In all 26 whole reactions that were checked against tabulated enthalpies (of metal halides, carbonyls and RuO₄), all four methods put the way from the gaseous precursor to the film too far uphill, by a mean 1.6 to 1.9 eV a molecule (47% to 57% of the mean size). Their spread doesn't show this error, and how it's shared among the steps is unknown."], "members": [{"member": "W(110)", "note": "WCl6* is taken as it lands from the gas, with no full bond from its W to the slab. A form with one may be much lower, and may be the one in which it lands on another face.", "rev-vdW-DF2": -3.27, "r²SCAN+rVV10": -3.35, "optB88-vdW": -3.08, "RPBE": -2.88}, {"member": "tetragonal WSi₂(112)", "note": "WCl6* is taken as it lands from the gas, with no full bond from its W to the slab. A form with one may be much lower, and may be the one in which it lands on another face.", "rev-vdW-DF2": -1.02, "r²SCAN+rVV10": -1.08, "optB88-vdW": -0.95, "RPBE": -0.5}], "agreement": {"margin": 0.05, "all methods but RPBE": {"on_each_member's_sign": {"agree": 2, "disagree": 0}, "on_each_pair's_order": {"agree": 1, "disagree": 0}}, "all methods": {"on_each_member's_sign": {"agree": 2, "disagree": 0}, "on_each_pair's_order": {"agree": 1, "disagree": 0}}, "r²SCAN+rVV10 against rev-vdW-DF2": {"on_each_member's_sign": {"agree": 2, "disagree": 0}, "on_each_pair's_order": {"agree": 1, "disagree": 0}, "mean_difference": -0.07, "mean_absolute_difference_as_percent_of_the_mean_size": 3.3, "mean_absolute_difference_in_changes_between_members_as_percent_of_their_mean_size": 0.9}, "optB88-vdW against rev-vdW-DF2": {"on_each_member's_sign": {"agree": 2, "disagree": 0}, "on_each_pair's_order": {"agree": 1, "disagree": 0}, "mean_difference": 0.13, "mean_absolute_difference_as_percent_of_the_mean_size": 6.1, "mean_absolute_difference_in_changes_between_members_as_percent_of_their_mean_size": 5.3}, "RPBE against rev-vdW-DF2": {"on_each_member's_sign": {"agree": 2, "disagree": 0}, "on_each_pair's_order": {"agree": 1, "disagree": 0}, "mean_difference": 0.455, "mean_absolute_difference_as_percent_of_the_mean_size": 21.2, "mean_absolute_difference_in_changes_between_members_as_percent_of_their_mean_size": 5.8}}}, {"quantity": "the barrier, as the rise from the reactants to the highest of them, the top and the products, in eV", "methods_and_checks": ["Plane-wave PAW DFT. rev-vdW-DF2 made the structures and vibrations, from starts that learned potentials proposed, and r²SCAN+rVV10, optB88-vdW and RPBE are single points on those structures. optB88-vdW is close kin to rev-vdW-DF2, so their agreement shows little, and RPBE has no dispersion, so it binds large fragments too weakly. A star marks what is adsorbed. Each fragment is alone in its cell on a clean face, where a film that grows is crowded and rough. Energies are electronic, with no zero-point energy unless they say so. Against 15 barriers of small molecules on Ru, Rh, Ir and NiAl, derived from measurements (three are those of functionals that match molecular beams, one of them RPBE), the mean absolute error was 0.41 eV (46% of the mean size) in rev-vdW-DF2, 0.50 (55%) in r²SCAN+rVV10, 0.35 (39%) in optB88-vdW and 0.16 (18%) in RPBE. On average rev-vdW-DF2 put the 7 from the gas 0.56 eV (77%) too low, the 5 splittings on the surface 0.29 eV (31%) too low and the 3 recombinations 0.28 eV (22%) too high. In rev-vdW-DF2, 29 differences between them of over 0.2 eV (0.87 on average) were 58% off, and 86% had the right sign. So rev-vdW-DF2 missed our pass mark (0.2 eV and 25%, with differences under 50% off and 85% right in sign). RPBE met it. Trends between faces are barely tested. No measured case had a halogen, a precursor or a large ligand, or was on Mo or a silicide. In all 26 whole reactions that were checked against tabulated enthalpies (of metal halides, carbonyls and RuO₄), all four methods put the way from the gaseous precursor to the film too far uphill, by a mean 1.6 to 1.9 eV a molecule (47% to 57% of the mean size). Their spread doesn't show this error, and how it's shared among the steps is unknown."], "members": [{"member": "W(110)", "note": "On the lowest proposed path DFT couldn't converge this step's saddle, so the barrier is only an estimate, which may be too high or too low. WCl6* is taken as it lands from the gas, with no full bond from its W to the slab. A form with one may be much lower, and may be the one in which it lands on another face. ", "r²SCAN+rVV10": 0.12, "optB88-vdW": 0.21, "RPBE": 0.4}, {"member": "tetragonal WSi₂(112)", "note": "WCl6* is taken as it lands from the gas, with no full bond from its W to the slab. A form with one may be much lower, and may be the one in which it lands on another face.", "rev-vdW-DF2": 0.76, "r²SCAN+rVV10": 0.78, "optB88-vdW": 0.7, "RPBE": 0.72}]}]}